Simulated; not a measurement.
{"formula": "Sr3CaPt", "space_group": "C2/c", "property": "plasma frequency and Fermi velocity", "method": {"name": "r²SCAN+rVV10", "program": "The DFT code and BoltzTraP2 26.3.1", "known_error": "In our tests on 28 metals, its plasma frequencies missed the measured ones by 13% in the median and were mostly too high, most of all in the magnets Fe and FeSn, at 1.7 and 2.6 times the measured."}, "notes": ["BoltzTraP2 interpolated the bands from 4242 irreducible k-points. The sums over the Fermi surface are at 300 K, without spin–orbit coupling. The plasma frequency is Drude's, unscreened. All electrons are taken to have one mean free path λ, which isn't calculated. Correlations that make electrons heavier are left out."], "structure": {"cell": {"a": 14.49, "b": 8.485, "c": 14.483, "beta": 107.08}, "sites": [["Sr", "8f", 0.1233, 0.2409, 0.1263], ["Sr", "8f", 0.1244, 0.4897, 0.8763], ["Sr", "8f", 0.1266, 0.252, 0.624], ["Ca", "8f", 0.1259, 0.0269, 0.8741], ["Pt", "4c", 0.25, 0.25, 0], ["Pt", "4e", 0, 0.7556, 0.25]], "relaxed_in": "r²SCAN+rVV10", "starting_structure": "a calculated one from the Alexandria database"}, "values": {"plasma_frequency_eV": 2.39, "rms_fermi_velocity_1e5_m_per_s": 4.09, "resistivity_times_mean_free_path_1e-16_ohm_m2": 38.1, "lowest_plasma_frequency_eV": 2.12, "highest_plasma_frequency_eV": 2.63, "resistivity_times_mean_free_path_along_best_axis_1e-16_ohm_m2": 31.5, "resistivity_times_mean_free_path_along_worst_axis_1e-16_ohm_m2": 46.0}, "ground_state": {"method": "r²SCAN+rVV10", "program": "dft", "energy_above_hull_meV_per_atom": 38, "magnetic_order": "none"}, "notes_on_the_results": {"notes": ["The plasma frequency is 2.63 eV at 8° from [10−1], 2.39 along b and 2.12 at 8° from [101], with a root mean square of 2.39. On their own k-mesh, these sums have 0.55 states per eV and atom at the Fermi level.", "The resistivity times λ is 31.5 × 10⁻¹⁶ Ω m² at 9° from [10−1], 39.8 along b and 46.0 at 9° from [101], with a harmonic mean of 38.1."]}, "run_times": {"this_property": ["r²SCAN+rVV10 single point with band energies, 16 runs (20 atoms, 64 k-points): from 22 s (bands at 32 k-points) to 3.7 min (bands at 848 k-points) on 16 vCPUs, summing to 30 min.", "BoltzTraP2, band interpolation and Boltzmann transport, 5 runs (20 atoms): from 3 s (11 bands, 204 irreducible k-points) to 14 s (12 bands, 1,398 irreducible k-points) on 4 vCPUs (AMD EPYC), summing to 30 s.", "BoltzTraP2, band interpolation and Boltzmann transport (20 atoms, 12 bands, 4,242 irreducible k-points): 48 s on 32 vCPUs (AMD EPYC).", "Together these used 8.3 vCPU-hours."]}}